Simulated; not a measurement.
{"formula": "SrCu2Sb2", "space_group": "P4/nmm", "property": "Seebeck coefficient against doping and temperature", "of": {"carriers": "electrons"}, "method": {"name": "Boltzmann equation at a constant relaxation time, on r²SCAN's bands with spin–orbit coupling", "program": "The DFT code and BoltzTraP2 26.3.1", "known_error": "In our tests on six undoped semimetals at 300 K, it had the wrong sign in four, and missed the measured coefficients by 9 to 177 μV/K. In later tests with the DFT code on ScAs and WSi₂, whose bands overlap by over 1 eV, it had the right signs, and missed their small coefficients by up to 7 μV/K. Our only test on a doped crystal whose bands overlap by over 0.1 eV in r²SCAN was Cu₃SbSe₄, which is really a semiconductor, and there it missed measured coefficients by up to 340 μV/K."}, "notes": ["Each mass is that of one parabolic band with as many electrons and the same conductivity or Seebeck coefficient. Those are of the electrons alone, and count the undoped crystal's own among them.", "The values without an axis are for grains of all orientations side by side.", "While one sign of carrier conducts, the coefficient depends on how the relaxation time changes with energy, and not on its length. The second set of values has scattering in proportion to the density of states, which in doped crystals missed measurements by more, nearly always falling short, and sometimes had the wrong sign. Among undoped semimetals it had the measured sign in CoSi, NbP, NbAs, TaAs and ScAs, but on r²SCAN's bands not in Fe₂VAl.", "Doping only moves the Fermi level in the static crystal's bands, which is crude at 10²¹ per cm³. Phonon drag and polarons are left out, and whether the crystal can be so doped or so heated isn't calculated."], "caution": "Some of these results are doubtful; see the notes after them.", "values": {"seebeck_coefficient_microvolt_per_K": null}, "structure": {"origin_choice": 2, "cell": {"a": 4.557, "c": 10.802}, "sites": [["Sr", "2c", 0.25, 0.25, 0.2372], ["Cu", "2a", 0.75, 0.25, 0], ["Cu", "2c", 0.25, 0.25, 0.6328], ["Sb", "2b", 0.75, 0.25, 0.5], ["Sb", "2c", 0.25, 0.25, 0.8707]], "relaxed_in": "r²SCAN", "starting_structure": "a calculated one from the Materials Project"}, "ground_state": {"method": "r²SCAN", "program": "dft", "energy_above_hull_meV_per_atom": 0, "magnetic_order": "none"}, "notes_on_the_results": {"notes": ["The interpolation misses further points by about 14 meV, which is more than our check allows. So the figures are only a guide, and aren't counted as this crystal's values.", "The undoped crystal's own electrons and holes change the coefficient by 10 μV/K or more up to 10²¹ per cm³ at 300 K, up to 10²¹ at 600 K and up to 10²¹ at 900 K, and the second set's often at heavier doping and lower temperature too. Those values hang on the overlap, and on giving electrons and holes the same relaxation time. r²SCAN can close a real gap.", "The bands have an overlap of 1.29 eV, against an overlap of 1.07 eV without spin–orbit coupling. A narrow gap or an overlap can change much with the method, and these results with it.", "Within 0.3 eV of their bottom, the conduction bands have minima at a point near k = (0.46, 0, 0) (4 valleys), at a point near k = (0.21, 0.2, 0.5) (4 valleys, 0.16 eV higher) and at a point near k = (0.25, 0.18, 0) (4 valleys, 0.18 eV higher). Here k is in the reciprocal axes of the conventional cell. Valleys with a barrier of under 15 meV between them count as one.", "BoltzTraP2 interpolated the bands from 655 k-points that symmetry leaves distinct, and misses further points in and around the overlap by about 14 meV.", "If the real crystal has a gap, even HSE06 may leave it too narrow or closed, since the structure was relaxed without one, which can move the bonds that set it.", "The undoped values hang on the overlap, and the coefficient above all on the assumption that electrons and holes have the same relaxation time.", "The highest power factor is sought among the dopings of 10¹⁷ to 10²¹ per cm³ that give the coefficient the carriers' own sign, and leave the Fermi level within 0.5 eV of the overlap. At 300, 600 and 900 K it is still rising at one of those limits. At 300, 600 and 900 K its coefficient is under 100 μV/K in size, so the carriers' own conduction of heat would leave a poor thermoelectric.", "The remaining notes are on the crystal's structure and ground state.", "Learned potentials relaxed some other structures of this formula and put them higher, and DFT didn't calculate them, so one may still be lower."]}, "run_times": {"this_property": ["r²SCAN+SOC single point with band energies, 6 runs (10 atoms, 256 k-points): from 32 s (bands at 30 k-points) to 64 s (bands at 131 k-points) on 16 vCPUs (AMD EPYC), summing to 4.8 min.", "BoltzTraP2, band interpolation and Boltzmann transport (10 atoms, 11 bands, 655 irreducible k-points): 17 s on 4 vCPUs (AMD EPYC).", "BoltzTraP2, band interpolation and search for valleys (10 atoms, 11 bands, 655 irreducible k-points): 14 s on 4 vCPUs (AMD EPYC).", "Together these used 79 vCPU-minutes."]}}